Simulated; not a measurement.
{"formula": "Th4Sb2AsP", "space_group": "P2/m", "property": "electric field gradients and quadrupole couplings", "method": {"name": "r²SCAN+rVV10", "program": "dft", "known_error": "In our tests on 74 crystals, 83 quadrupole couplings of various elements lay typically 10% from the measured ones, and within 25% four times in five, though small ones can be far off."}, "notes": ["The gradients are for atoms at rest. Vzz is the tensor's principal value of largest size. A coupling is the size of eQVzz/h, for the isotope's tabulated quadrupole moment Q (Stone, IAEA, INDC(NDS)-0833, 2021). A site's number counts its element's sites in the structure's order.", "Spin–orbit coupling is left out, which can move the gradients at and beside Th and Sb. In our tests it moved some heavy elements' by next to nothing, and Bi's in Bi₂Se₃ by over half.", "We haven't compared a gradient at Th1 and Th2 with measurement, so the known error doesn't cover it."], "structure": {"cell": {"a": 7.474, "b": 4.307, "c": 7.6, "beta": 109.09}, "sites": [["Th", "2m", 0.247, 0, 0.7216], ["Th", "2n", 0.2667, 0.5, 0.2819], ["Sb", "1a", 0, 0, 0], ["Sb", "1e", 0.5, 0.5, 0], ["As", "1f", 0, 0.5, 0.5], ["P", "1g", 0.5, 0, 0.5]], "relaxed_in": "r²SCAN+rVV10", "starting_structure": "a calculated one from the Alexandria database"}, "values": {"sites": {"Th1": {"Vzz_1e21_V_per_m2": 2.24, "asymmetry": 0.44, "isotope": "229Th", "quadrupole_coupling_size_MHz": 168, "highest_NQR_line_MHz": 48.8}, "Th2": {"Vzz_1e21_V_per_m2": 1.84, "asymmetry": 0.39, "isotope": "229Th", "quadrupole_coupling_size_MHz": 139, "highest_NQR_line_MHz": 40.4}, "Sb1": {"Vzz_1e21_V_per_m2": -0.84, "asymmetry": 0.07, "isotope": "121Sb", "quadrupole_coupling_size_MHz": 11.1, "highest_NQR_line_MHz": 3.32}, "Sb2": {"Vzz_1e21_V_per_m2": -1.4, "asymmetry": 0.05, "isotope": "121Sb", "quadrupole_coupling_size_MHz": 18.3, "highest_NQR_line_MHz": 5.5}, "As": {"Vzz_1e21_V_per_m2": 0.47, "asymmetry": 0.47, "Vzz_axis": "at 64° to its shortest bond (to Th)", "isotope": "75As", "quadrupole_coupling_size_MHz": 3.53, "highest_NQR_line_MHz": 1.83}, "P": {"Vzz_1e21_V_per_m2": 0.18, "asymmetry": 0.2}}}, "ground_state": {"method": "r²SCAN+rVV10", "program": "dft", "energy_above_hull_meV_per_atom": 0, "magnetic_order": "none"}, "notes_on_the_results": {"notes": ["By Löwdin's projections, As's p orbital along the axis of Vzz holds 1.28 electrons, and the two across it 1.26 each on average. These counts move charge from anions to cations, so they compare only between sites with like neighbours, and to about 0.03 electron. In our tests an imbalance of under 0.2 electron followed the gradient poorly.", "At Th1, Th2, Sb1, Sb2 and P, a coarser mesh of k-points may change the gradient by up to a quarter, or by 0.04 × 10²¹ V/m² where it is small."]}, "run_times": {"this_property": ["r²SCAN+rVV10 single point with electric field gradients, 2 runs (8 atoms): 28 s (864 k-points) and 47 s (1,760 k-points) on 16 vCPUs (Intel Xeon).", "r²SCAN+rVV10 single point (8 atoms, 384 k-points): 29 s on 16 vCPUs (Intel Xeon).", "Together these used 28 vCPU-minutes."]}}